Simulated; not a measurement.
{"formula": "LaFeRu", "space_group": "Imma", "property": "Mössbauer parameters", "of": {"nucleus": "99Ru"}, "method": {"name": "r²SCAN", "program": "dft", "known_error": "In our tests its isomer shifts missed 11 measured ones by 0.06 mm/s on average, of a range of 1.9."}, "notes": ["The parameters are for atoms at rest. Velocities are for the γ ray of 89.4 keV. The coupling is eQVzz, for the excited level's tabulated quadrupole moment Q of +231 mb (Stone, IAEA, INDC(NDS)-0833, 2021).", "The hyperfine field rests on the calculated magnetic order, leaves out its orbital and dipolar parts, which can be as large, and isn't given as a value. In our tests on two oxides, with parallel spins, it was 0.9 and 2.9 times the measured one.", "The isomer shift is against Ru metal, from the density at the nucleus by a straight line that is fitted to the measured shifts of 11 sites. Four of those are complex ions, which we calculated in salts of our own choice. We haven't compared this nucleus's calculated couplings with measured ones.", "The gradients are those of the magnetic state, whose order, uneven filling of the orbitals or slight distortion can give a site a gradient or an asymmetry that the structure's symmetry forbids.", "A range runs over a site's atoms, which the magnetic state makes differ.", "The remaining notes are on the crystal's structure and ground state.", "r²SCAN puts the magnetic metals Cr, Fe and Co too low in energy beside many of their compounds, so one that has been made can seem unstable, most of all where that element is among its competing phases.", "r²SCAN can give a metal moments that are too large, or that the real one lacks, and can choose the wrong order."], "caution": "The crystal's structure or ground state is in some doubt; see the notes after the results.", "values": {"sites": {"Ru": {"isomer_shift_mm_per_s": {"from": -0.04, "to": 0.0}, "quadrupole_coupling_mm_per_s": {"from": -0.7, "to": -0.63}, "Vzz_1e21_V_per_m2": {"from": -9.01, "to": -8.13}, "asymmetry": {"from": 0.36, "to": 0.55}, "contact_hyperfine_field_T": null}}}, "structure": {"cell": {"a": 5.151, "b": 5.756, "c": 7.477}, "sites": [["La", "4e", 0, 0.25, 0.6274], ["Fe", "4c", 0.25, 0.25, 0.25], ["Ru", "4a", 0, 0, 0]], "relaxed_in": "r²SCAN", "starting_structure": "a calculated one from the Alexandria database"}, "ground_state": {"method": "r²SCAN", "program": "dft", "energy_above_hull_meV_per_atom": 108, "magnetic_order": "antiferromagnetic", "kind_of_order_is_decided_in_this_method": false}, "notes_on_the_results": {"notes": ["At Ru the calculation gives a contact hyperfine field of size 0.0 to 27.3 T.", "By Löwdin's projections, Ru's d orbitals hold 7.49 electrons, and dxy + dx²−y² − (dxz + dyz)/2 − dz² is +0.22, with z along the axis of Vzz. These counts move charge from anions to cations, so they compare only between sites with like neighbours, and to about 0.03 electron. A positive imbalance makes Vzz more positive, but uneven p orbitals, which aren't counted, often outweigh it.", "The remaining notes are on the crystal's structure and ground state.", "The magnetic order is undecided, since the lowest states are too close to rank with confidence.", "In its magnetic order, a distortion shifts atoms by up to 0.01 Å, which is averaged out in the structure that is given."]}, "run_times": {"this_property": ["r²SCAN single point with electric field gradients, 2 runs (12 atoms, spin-polarised): 61 s (420 k-points) and 2.1 min (1,029 k-points) on 16 vCPUs (Intel Xeon).", "r²SCAN single point (12 atoms, 500 k-points, spin-polarised): 1.9 min on 16 vCPUs (Intel Xeon).", "Together these used 80 vCPU-minutes."]}}